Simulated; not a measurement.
{"property": "binding energies and charge levels of a defect pair", "host": "bixbyite In₂O₃", "formula": "In2O3", "space_group": "Ia-3", "defect": "W on a site of In next to an interstitial H", "symbol": "W_In–H_i", "method": "The defects' values and the gaps are calculated by DFT, and not measured. The main ones are the hybrid HSE06's, with PBE0's and r²SCAN's beside them where those were obtained. The program is the DFT code, a plane-wave PAW code, at 420 eV, with one mean-value k-point in each supercell. In every functional the cell is held at r²SCAN's lattice, and the host's sites and the distances between them are r²SCAN's. At each charge r²SCAN relaxed many starts in the small cell (sites, bonds made or broken, spins and random moves), and the best of those in the main cell. HSE06 then relaxed the best few at the charges that might be stable, with further starts where a carrier might settle on one atom. PBE0, whose gap is wider, relaxed HSE06's lowest states again. Charged cells have Kumagai and Oba's correction (Phys. Rev. B 89, 195205), by our own code, with the static permittivity. Band edges are the perfect crystal's in the same functional, a hybrid's from a coarse mesh plus r²SCAN's change to a fine one, and they aren't shifted to the measured gap. As a check of the size, r²SCAN's lowest structures were relaxed again in the large cell. There is no spin–orbit coupling, dispersion term or vibrational energy. Each run's spin is collinear and fixed. Open shells with no net spin were tried only on dangling bonds in a covalent crystal, or where some moments had turned over by themselves. Holes on separate anions were mostly tried only with parallel spins, so their net spin is undecided.", "known_error": "Against 60 measured levels of pairs, most of them in Si and none a deep one in an oxide, this method's HSE06 missed by 0.09 eV on average and by at most 0.42, so close levels or spins may be in the wrong order, and 14 of the 60 came out metastable or at or beyond a band's edge. Against 18 measured binding energies HSE06 missed by 0.21 eV on average and by at most 0.74, nearly always binding too strongly. Other functionals' values weren't checked against measurements. Levels in wide-gap oxides and nitrides are probably less sure, since they move with the share of exact exchange. The large cell moved about 95% of r²SCAN's levels and bindings by 0.09 eV or less, though it tends to move a layered host's further. Searching 61 defects again, with three times the random moves, found a lower state in HSE06 for 5 of them, by 0.2 to 0.5 eV, and at 7 of 183 stable charges.", "definitions": "The two parts are nearest neighbours of their kinds of site, and an interstitial lies beside its partner or on an atom beside it. A binding energy is the separate parts' energy less the pair's, so it's positive where they attract. At a fixed charge the parts share it in the cheapest way that their counted states allow, which may leave a hole (h⁺) or an electron (e⁻) to the crystal. At a given Fermi level each has its own stable charge, and electrons come and go at that level. A neutral defect is the lowest of its neutral state and its charged ones with their carriers given to the crystal, at the band's edge or self-trapped. Each charge has the lowest sites, shape and spin that were found for it, so a level may join states on unlike sites. Levels are thermodynamic. Stable charges, structures and unlabelled values are HSE06's. A level at or just beyond an edge is of a localised state, and may lie inside the real gap, above all where HSE06's is too narrow. Another functional's values are for the same charges, from its own valence band, and may lie outside its own gap. They're left out where no such state was obtained in it, or its lowest isn't counted. A state isn't counted if a carrier has over 30% of its weight spread on the far half of the atoms, so shallow, hydrogen-like levels are missing, and such a donor or acceptor shows as charged across the gap. Nor is one in which the host breaks down at an extreme charge, by joining its anions with more holes than the parts bring or by further atoms leaving their sites, though most that have a milder charge's shape do count, as do most pairs with v_O at +2. Such states weren't searched in full. A state's energy is its cell's less the perfect cell's, with its electrons exchanged at the valence band's top and no reservoir for its atoms. Its nearest atoms are in Å from its middle. An atom's moment is the spin in its share of the cell, which can be a neighbour's dangling bond's. A small v is a vacancy.", "band_gap_eV": {"HSE06": 2.6, "PBE0": 3.3, "r2SCAN": 1.66}, "binding_energies": {"at_fixed_charge": [{"reaction": "W_In(+3) + H_i(+1) → W_In–H_i(+4)", "binding_eV": {"HSE06": -0.89, "PBE0": -0.89, "r2SCAN": -0.91, "r2SCAN_in_the_large_cell": -0.87}}, {"reaction": "W_In(+3) + H_i(+1) + e⁻ → W_In–H_i(+3)", "binding_eV": {"HSE06": -0.36}}], "by_fermi_level_in_HSE06": [{"fermi_level": "the host's own trapped hole's", "reaction": "W_In(+3) + H_i(+1) → W_In–H_i(+4)", "binding_eV": {"HSE06": -0.89}}, {"fermi_level": "mid-gap", "reaction": "W_In(+3) + H_i(+1) → W_In–H_i(+4)", "binding_eV": {"HSE06": -0.89}}, {"fermi_level": "the conduction band's bottom", "reaction": "W_In(+3) + H_i(+1) + e⁻ → W_In–H_i(+3)", "binding_eV": {"HSE06": -0.36}}], "between_neutral_defects_in_HSE06": {"binding_eV": {"HSE06": -0.36}, "with_their_carriers_in_the_crystal": ["W_In–H_i(+3)", "W_In(+3)", "H_i(+1)"]}}, "stable_charges_in_HSE06": [4, 3], "charge_transition_levels": [{"transition": "(+4/+3)", "above_valence_band_eV": {"HSE06": 2.07, "PBE0": 2.45, "r2SCAN": 1.74, "r2SCAN_in_the_large_cell": 1.79}, "below_conduction_band_in_HSE06_eV": 0.53}], "levels_at_or_just_beyond_an_edge_in_HSE06": [{"transition": "(+3/+1)", "above_valence_band_eV": {"HSE06": 2.84, "r2SCAN": 1.87}, "below_conduction_band_in_HSE06_eV": -0.24}], "parts_alone": {"W_In": {"stable_charges_in_HSE06": [3], "charge_transition_levels": [], "levels_at_or_just_beyond_an_edge_in_HSE06": [{"transition": "(+3/+2)", "above_valence_band_eV": {"HSE06": 2.62, "PBE0": 3.0, "r2SCAN": 1.94}, "below_conduction_band_in_HSE06_eV": -0.01, "below_conduction_band_in_PBE0_eV": 0.31}]}, "H_i": {"stable_charges_in_HSE06": [1], "charge_transition_levels": []}}, "states": [{"method": "HSE06", "charge": 4, "stable_for_fermi_levels_eV": [0.0, 2.07], "net_spin_μB": 0, "structure": "One H lies between the sites, with 1 O at 0.97 Å. One W lies on a 6-fold site of In, with 6 O at 1.85 to 2.12 Å. Those two atoms are 2.85 Å apart.", "energy_eV": {"HSE06": -4809.564}, "of_which_Kumagai_Oba_correction_eV": 2.351, "nearest_atoms": ["H -0.26 0.36 -1.35", "W 0.26 -0.36 1.35", "O -0.87 0.83 -1.95", "O 0.87 0.79 -0.02", "O -1.11 0.46 2.28", "O 0.82 -1.52 2.68", "O -1.08 -1.16 0.33", "O 1.45 0.97 2.43", "O 1.46 -1.70 0.23", "In -0.07 2.70 -1.20", "O 1.15 -1.32 -2.56", "In -2.69 -0.41 -1.24", "In -0.35 -0.43 -3.83", "O -1.60 -1.75 -2.50", "In 2.58 -0.42 -1.21", "In -0.03 -2.61 -1.24"], "next_state_found": {"method": "HSE06", "higher_by_eV": {"HSE06": 0.26}, "net_spin_μB": 0, "structure": "One H lies between the sites, with 1 O at 0.98 Å. One W lies on a 6-fold site of In, with 6 O at 1.88 to 2.00 Å. Those two atoms are 2.89 Å apart."}}, {"method": "HSE06", "charge": 3, "stable_for_fermi_levels_eV": [2.07, 2.6], "net_spin_μB": 1, "structure": "One H lies between the sites, with 1 O at 0.98 Å. One W lies on a 6-fold site of In, with 6 O at 1.89 to 2.17 Å. Those two atoms are 2.98 Å apart. Its largest moments, in μB, are 0.72 on W.", "energy_eV": {"HSE06": -4807.489}, "of_which_Kumagai_Oba_correction_eV": 1.353, "nearest_atoms": ["H -1.48 -0.10 -0.10", "W 1.48 0.10 0.10", "O -1.84 -0.71 -0.78", "O -2.01 1.02 1.15", "O 0.90 1.27 1.45", "O 0.91 -1.10 -1.27", "O 2.84 1.00 -0.94", "O 2.84 -0.81 1.14", "O 0.24 1.44 -1.06", "O 0.24 -1.26 1.25", "In -3.77 0.13 0.14", "In -0.73 0.15 -2.52", "In -0.70 -2.54 -0.17", "In -0.79 0.05 2.67", "In -0.77 2.67 0.39"], "next_state_found": {"method": "HSE06", "higher_by_eV": {"HSE06": 0.3}, "net_spin_μB": 1, "structure": "One W lies on a 6-fold site of In, with 6 O at 1.82 to 2.13 Å. One H lies between the sites, with 1 O at 1.00 Å. Those two atoms are 2.57 Å apart. Its largest moments, in μB, are 0.73 on W."}}, {"method": "HSE06", "charge": 2, "stable_for_fermi_levels_eV": null, "net_spin_μB": 0, "structure": "One H lies between the sites, with 1 W at 1.65 Å and 6 O at 1.99 to 2.29 Å. One W lies on a 6-fold site of In, with 1 H at 1.65 Å and 6 O at 1.90 to 2.19 Å. Those two atoms are 1.65 Å apart.", "energy_eV": {"HSE06": -4804.638}, "of_which_Kumagai_Oba_correction_eV": 0.632}, {"method": "HSE06", "charge": 1, "stable_for_fermi_levels_eV": null, "net_spin_μB": 1, "structure": "One W lies on a 6-fold site of In, with 1 H at 1.73 Å and 6 O at 1.89 to 2.30 Å. One H lies between the sites, with 1 W at 1.73 Å, 4 O at 2.16 to 2.48 Å and 2 In at 2.30 to 2.48 Å. Those two atoms are 1.73 Å apart. Its largest moments, in μB, are 0.73 on W.", "energy_eV": {"HSE06": -4801.805}, "of_which_Kumagai_Oba_correction_eV": 0.18}], "search": {"charges_tried": [0, 1, 2, 3, 4, 5], "r2SCAN_relaxations_in_the_small_cell": 372, "r2SCAN_relaxations_in_the_main_cell": 35, "HSE06_relaxations": 15}, "host_crystal": {"lattice": "relaxed in r²SCAN", "primitive_cell_Å": ["5.0785 5.0785 5.0785", "5.0785 -5.0785 -5.0785", "-5.0785 5.0785 -5.0785"], "atoms_Å": ["In 0.0000 0.0000 0.0000", "In 0.0000 5.0785 0.0000", "In 0.0000 0.0000 -5.0785", "In 5.0785 0.0000 0.0000", "In -2.1945 5.0785 -2.5393", "In 7.2731 0.0000 -2.5393", "In 2.1945 0.0000 -2.5393", "In 2.8840 5.0785 -2.5393", "In 2.5393 2.8840 0.0000", "In 2.5393 2.1945 -5.0785", "In 7.6178 2.1945 0.0000", "In -2.5393 2.8840 -5.0785", "In 0.0000 2.5393 -7.2731", "In 5.0785 2.5393 2.1945", "In 5.0785 2.5393 -2.8840", "In 0.0000 2.5393 -2.1945", "O 0.9685 1.4232 -3.7361", "O 4.1100 3.6553 -1.3424", "O -0.9685 3.6553 -3.7361", "O 6.0471 1.4232 -1.3424", "O 0.9685 8.7339 -1.3424", "O 4.1100 -3.6553 -3.7361", "O -0.9685 6.5017 -1.3424", "O 6.0471 -1.4232 -3.7361", "O 1.3424 6.0471 -3.6553", "O 3.7361 -0.9685 -1.4232", "O 1.3424 4.1100 -1.4232", "O 3.7361 0.9685 -3.6553", "O 3.7361 6.0471 3.6553", "O 1.3424 -0.9685 -8.7339", "O 3.7361 4.1100 1.4232", "O 1.3424 0.9685 -6.5017", "O 1.4232 6.4210 0.9685", "O 3.6553 -1.3424 -6.0471", "O 3.6553 6.4210 -0.9685", "O 1.4232 -1.3424 -4.1100", "O 3.6553 3.7361 -4.1100", "O 1.4232 1.3424 -0.9685", "O 1.4232 3.7361 -6.0471", "O 3.6553 1.3424 0.9685"], "static_permittivity_in_r2SCAN_xx_yy_zz": [10.5, 10.5, 10.5], "supercells": {"small": {"atoms": 80, "nearest_image_Å": 10.2}, "main": {"atoms": 160, "nearest_image_Å": 14.4, "matrix": [[-1, 1, 0], [-1, -1, -2], [-1, -2, -1]], "k_point": [-0.02, 0.52, -0.25]}, "large": {"atoms": 320, "nearest_image_Å": 17.6}}}, "notes_on_the_results": {"notes_with_values_in_HSE06_unless_they_name_another_method": ["In HSE06 the host traps a hole by itself, 0.11 eV from the band's edge, so a further one that a defect holds no more than 0.05 eV deeper isn't counted."]}, "run_times": ["search of many r²SCAN relaxations, four at a time, in the small cell, 11 runs (80 to 81 atoms): 982 to 3,166 s each on 16 vCPUs (AMD EPYC).", "r²SCAN relaxation, in the main cell, 36 runs: 64 to 605 s each on 8 vCPUs (AMD EPYC, Intel Xeon).", "HSE06 band edges, in the primitive cell (40 atoms): 15 s on 32 vCPUs (AMD EPYC).", "r²SCAN band edges, in the primitive cell, 2 runs (40 atoms): 7 to 12 s each on 32 vCPUs (AMD EPYC).", "HSE06 relaxation, in the main cell, 16 runs: 6 to 28 s each on one H100.", "r²SCAN relaxation, in the large cell: 54 s on 32 vCPUs (AMD EPYC).", "r²SCAN relaxation, in the large cell, 2 runs: 8 to 14 s each on one H100.", "PBE0 relaxation, in the main cell, 3 runs: 7 to 12 s each on one H100.", "PBE0 band edges, in the primitive cell (40 atoms): 12 s on 32 vCPUs (AMD EPYC)."]}